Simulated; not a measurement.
{"property": "core-level binding energies and their shifts (XPS)", "surface": "Si₀.₅Ge₀.₅(100)-(2×1), with one H on each dimer atom", "species": "What this step leaves on the surface.", "step": "Ligand exchange on a hydrogen-ended face, on Si₀.₅Ge₀.₅(100)-(2×1), with one H on each dimer atom: SiH₂Cl₂ binds at Si–H and loses Cl as HCl", "equation": "Si–H* + SiH₂Cl₂ → Si–SiH₂Cl* + HCl", "notation": "A star marks what is bound to the surface.", "molecules": ["SiH₂Cl₂, dichlorosilane (DCS)", "HCl, hydrogen chloride"], "structure_from": "r²SCAN+rVV10 in our DFT code relaxed it, after a search with a learned potential. In that functional the step's energy is +0.65 eV, where a negative one is downhill. That doesn't show that the step occurs, and the product may have lower forms.", "series": ["Core levels after a step on several surfaces: SiH₂Cl₂ binds at X–H and loses Cl as HCl, changing the surface", "Core levels after a step on Si₀.₅Ge₀.₅(100)-(2×1), with one H on each dimer atom: SiH₂L₂ binds at Si–H and loses L as HL, changing the ligand L", "Core levels after a step on Si₀.₅Ge₀.₅(100)-(2×1), with one H on each dimer atom: a precursor of Si binds at Si–H and loses Cl as HCl, changing the rest of the precursor"], "slab": "The slab was cut from the bulk crystal, with 7 atomic layers and an H-capped back. The lowest 2 layers and their H are held. Here its cell has 29 Si, 28 Ge, 25 H and Cl in all, on 1.22 nm², which makes 0.82 of the added species per nm². The alloy is one random arrangement, with each layer half Ge and every dimer Si–Ge, whereas Ge gathers at a real face.", "definition": "A binding energy is the energy that takes one electron out of that atom's core shell, with the other electrons relaxed and the nuclei held, as in the main line of an X-ray photoelectron spectrum (XPS). It counts from the clean face's vacuum level, with the substrate's own lines held where they are on the clean face, as spectra are aligned in practice. A measured spectrum counts from the sample's Fermi level, and so lies several eV lower, so it's the distances between the lines here, the substrate's included, that compare with one. A shift is this line less the other, so that a positive one is a higher binding energy. Its initial-state part is the change in the depth of the shell's Kohn–Sham level without a hole, and its final-state part is the rest, which is negative where the hole is better screened. Satellites, multiplets and vibrations are left out.", "method": "Plane-wave PAW DFT in VASP 6.6.1, in r²SCAN, HSE06 and PBEsol, all on that one structure, with a cutoff of 450 eV, real-space projectors, Gaussian smearing of 0.05 eV, a shifted 2×2 mesh, and the Coulomb kernel cut off across the vacuum. The PAW files are Si_GW, Ge_d, H and Cl_GW. Each energy is the difference of two self-consistent total energies, with and without the hole (ΔSCF). The hole is spherical and has no spin, and the rest of the core is frozen. The runs have no spin. The electron leaves the slab. Our own classical correction turns the thin slab, with a hole in every cell, into a thick solid with one hole. It treats the hole as a charge in a layered dielectric (after Komsa and Pasquarello, Phys. Rev. Lett. 110, 095505, 2013), whose permittivity is the slab's own answer to a field in r²SCAN. With a hole the bands' fillings are held, with few or no empty bands, so VASP's warnings of too few bands and of their order are expected. The energy is minimised until a step gains under 3 meV, or for at most 16 steps (twice, if those still gain over 30), in PBEsol from the ground state's orbitals, and then in each other functional from the last one's. That aims at the state which grows out of the ground state, though where the hole pulls an empty level down, electrons can drift into it. Ge's 3d shell is in the valence, so a hole in its 3p shell stands in for one in 3d. HSE06 took one point of that mesh, plus r²SCAN's change from there to the whole mesh. Charges are Bader's, from critic2, and count the hole's own. They're only a rough guide to a shift, since a hole makes its atom's basin swell, and the border between two atoms of one element moves easily. So a species' gain of Bader electrons overstates what the hole draws from the slab, most of all where its atom is bonded to the surface. A bond here is a distance within about 0.4 Å of the sum of two covalent radii. For H that is 0.3 Å, so a line's fragment may be named without an H that bridges to the surface.", "scale": "The calculation gives only differences, so each functional is made to match one measured line of each element, which no shift depends on: Si 2p3/2 at 107.1 eV in SiH4 gas (our estimate from the 107.3 eV that Ozaki et al., 2016 give for Si 2p, which we take for the doublet's centre); Cl 2p3/2 at 207.39 eV in HCl gas (as given by Beach, 1985); Ge 3d5/2 at 36.85 eV in GeH4 gas (our estimate from the unresolved doublet's 36.9 eV in Perry and Jolly, 1973, on a later calibration).", "known_errors": "Our lab check was on bare and ended faces of Si, Ge, diamond and SiC, small organic molecules on Si and Ge, and bare III–V faces. r²SCAN missed 31 measured shifts between two lines of one element in one sample by 0.12 eV on average, or 25% of their mean size (HSE06 by 0.12 eV and PBEsol by 0.14 eV), and by 0.6 at most, and had the right sign in 24 of the 25 of 0.2 eV or more. It missed 6 distances between lines of unlike elements by 0.17 eV on average, or 0.06% (HSE06 by 0.16 eV and PBEsol by 0.24 eV), and by 0.3 at most. In a change of those from one species or surface to another it missed by 0.23 eV, or 25% of the changes' mean size. That met our own marks. It had no case like this one, with such a species on this sort of substrate, so these values' errors may be larger. On the molecules by which we chose the PAW files, r²SCAN's shifts differed on average from those of all-electron PySCF, whose whole core relaxes, by 0.18 eV for Si (7%; 6 molecules; 0.11 eV in the final-state part alone), 0.09 eV for Cl (3%; 7 molecules; 0.03 eV in the final-state part alone) and 0.04 eV for Ge (1%; 5 molecules; 0.10 eV in the final-state part alone). In tests on a few insulators and semiconductors, a line moved by 0.03 eV on average and 0.16 at most with the holes twice as far apart, at the same coverage (21 holes, in PBEsol); by 0.03 eV on average and 0.10 at most with a thicker slab (9 holes, in PBEsol); by 0.01 eV on average and 0.08 at most with a finer k-mesh (15 holes, in PBEsol); by 0.03 eV on average and 0.13 at most with a cutoff of 600 eV and exact projectors (9 holes, in r²SCAN). Between our thin slabs of one compound, the distance of the substrate's own lines from each other varies by up to about 0.4 eV (0.7 in SrTiO₃). No shift of a surface species from a free molecule was checked against measurements, and such a one also has the error of the face's vacuum level. The lines are for this coverage, and include the field of the species in the other cells. In three PBEsol tests outside metals, a quarter of the coverage moved a line by 0.14 to 0.37 eV, or 14 to 27% of the species' change to the vacuum level. A line also depends on its structure: bonds 0.02 Å shorter moved one molecule's Hf 4f by 0.22 eV.", "substrate": {"about": "Its own lines are of a hole on one atom near the clean slab's middle, which is only 4 Å under its outermost atoms, moved by their initial-state shifts to the mean of that element's atoms there.", "binding_energy_eV": {"Si 2p3/2": {"r²SCAN": 103.95, "HSE06": 104.0, "PBEsol": 104.08}, "Ge 3d5/2": {"r²SCAN": 33.63, "HSE06": 33.68, "PBEsol": 33.69}}, "standard_deviation_of_those_atoms'_levels_in_r²SCAN_eV": {"Si": 0.18, "Ge": 0.12}, "electronic_permittivity_in_the_slab's_middle_in_r²SCAN": 12.2, "change_of_the_vacuum_level_from_the_clean_face's_in_r²SCAN_eV": 0.21}, "lines": [{"line": "Si 2p3/2", "atom": "Si1", "which_is": "Si in ClH2Si, bonded to 2 H and Cl, and to Si of the surface", "atoms_like_it_with_itself": 1, "bond_lengths_ang": {"H": [1.48, 1.48], "Cl": [2.07], "surface Si": [2.33]}, "height_over_the_clean_face's_outermost_heavy_atom_ang": 2.1, "binding_energy_eV": {"r²SCAN": 105.56, "HSE06": 105.6, "PBEsol": 105.5}, "shifts": [{"from": "the substrate's own line", "eV": {"r²SCAN": 1.61, "HSE06": 1.6, "PBEsol": 1.41}, "initial-state_part_in_r²SCAN_eV": 0.44, "final-state_part_in_r²SCAN_eV": 1.17}, {"from": "free SiH2Cl2's Si bonded to 2 H and 2 Cl", "eV": {"r²SCAN": -3.28, "HSE06": -3.28, "PBEsol": -3.24}, "initial-state_part_in_r²SCAN_eV": -1.05, "final-state_part_in_r²SCAN_eV": -2.23}], "in_r²SCAN": {"bader_charge_without_and_with_the_hole_e": [1.88, 1.02], "species'_gain_of_bader_electrons_with_the_hole": 0.74, "correction_for_the_hole's_images_already_included_eV": 2.7}}, {"line": "Cl 2p3/2", "atom": "Cl2", "which_is": "Cl in ClH2Si, bonded to Si", "atoms_like_it_with_itself": 1, "bond_lengths_ang": {"Si": [2.07]}, "height_over_the_clean_face's_outermost_heavy_atom_ang": 3.2, "binding_energy_eV": {"r²SCAN": 204.26, "HSE06": 204.23, "PBEsol": 204.22}, "shifts": [{"from": "free SiH2Cl2's Cl bonded to Si", "eV": {"r²SCAN": -2.19, "HSE06": -2.21, "PBEsol": -2.23}, "initial-state_part_in_r²SCAN_eV": -0.43, "final-state_part_in_r²SCAN_eV": -1.76}], "in_r²SCAN": {"bader_charge_without_and_with_the_hole_e": [-0.77, 0.0], "species'_gain_of_bader_electrons_with_the_hole": 0.48, "correction_for_the_hole's_images_already_included_eV": 2.91}}, {"line": "Si 2p3/2", "atom": "Si3", "which_is": "surface Si bonded to Si and 2 Ge, and to Si of the species", "atoms_like_it_with_itself": 1, "bond_lengths_ang": {"Si": [2.36], "Ge": [2.4, 2.45], "species Si": [2.33]}, "height_over_the_clean_face's_outermost_heavy_atom_ang": -0.1, "binding_energy_eV": {"r²SCAN": 103.98, "HSE06": 104.05, "PBEsol": 104.11}, "shifts": [{"from": "the substrate's own line", "eV": {"r²SCAN": 0.03, "HSE06": 0.05, "PBEsol": 0.03}, "initial-state_part_in_r²SCAN_eV": -0.09, "final-state_part_in_r²SCAN_eV": 0.12}], "in_r²SCAN": {"bader_charge_without_and_with_the_hole_e": [0.27, -1.09], "correction_for_the_hole's_images_already_included_eV": 2.38}}], "agreement_of_the_functionals": {"shifts_whose_sign_they_agree_on": 3, "shifts_whose_sign_they_disagree_on": 0, "other_shifts_within_0.1_eV_of_zero_in_one_or_more": 1, "their_mean_span": "0.07 eV, or 4% of the shifts' mean size"}, "clean_face's_top_atoms'_binding_energies_in_r²SCAN_eV": ["Si bonded to H and 3 Ge, 0.0 Å deep: 104.17", "Si bonded to H, Si and 2 Ge, 0.1 Å deep: 104.14", "Si bonded to H, 2 Si and Ge, 0.1 Å deep: 104.13", "Si bonded to Si and 3 Ge, 1.3 Å deep: 103.95"], "structure": {"about": "In Å, with z along the outward normal. The atoms with lines are numbered, and the rest of the species and the slab's nearest atoms follow.", "cell_ang": [[11.067, 0.0, 0.0], [0.0, 11.067, 0.0], [0.0, 0.0, 23.0]], "atoms": ["Si1 0.00 0.00 0.00", "Cl2 1.76 0.18 1.07", "Si3 0.51 -0.59 -2.20", "H -0.82 -1.04 0.67", "H -0.71 1.30 0.09", "Si 1.44 1.18 -3.45", "Ge -1.34 -1.59 -3.36", "Ge 2.22 -2.35 -2.15", "H -2.91 2.88 -0.72", "H 2.81 2.54 -0.76", "H -2.73 -3.14 -0.72", "H 2.61 -2.69 -0.70", "Si 2.72 -0.11 -4.94"]}, "run_times": ["the ground state of a slab in VASP, in PBEsol and then r²SCAN, with its answer to a field (83 atoms): 648 s on 16 vCPUs (AMD EPYC).", "the ground state of a slab in VASP, in PBEsol and then r²SCAN and then HSE06 (83 atoms): 846 s on 16 vCPUs (AMD EPYC).", "a core hole of a slab in VASP, in PBEsol and then r²SCAN, 3 runs (83 atoms): 297 to 373 s each on 16 vCPUs (AMD EPYC, Intel Xeon).", "a core hole of a slab in VASP, in PBEsol and then r²SCAN and then HSE06, 3 runs (83 atoms): 609 to 851 s each on 16 vCPUs (AMD EPYC, Intel Xeon)."]}